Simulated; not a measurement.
{"formula": "CuNiSnO4", "space_group": "Imma", "property": "relaxed structure and formation energy", "method": {"name": "r²SCAN+U (U = 3 eV on Cu and 2.4 eV on Ni)", "program": "dft", "known_error": "On oxides, oxysalts and halides of mono- and divalent Cu in our tests, each left out of the fit of its elements' energies, it missed measured formation enthalpies by 0.02 eV per atom on average. Its competing phases and elements may have used any of our builds. Put on one zero, their energies agreed within 0.13 meV per atom in nine of ten, but about one magnetic run in fifty ended in another state."}, "notes": ["A learned potential took the relaxation's first steps, and DFT finished it. No distortion of lower symmetry was looked for, except any that an order of spins or orbitals brings, so the crystal may be unstable against one.", "The values with spin–orbit coupling rest on a further run, with no atom moved and the spins started along c. All the others leave it out.", "The hull is built from a list of measured and predicted phases of these elements, in the same method. Most of those were relaxed by a learned potential and then loosely by DFT, which in a few left the potential's cell as it was.", "The energies of the metals with a U, and of O₂, F₂ and Cl₂, each have a shift that is fitted to measured formation enthalpies.", "A label such as O1 counts that element's sites, in the structure's order.", "The formation energy is relative to Cu's fitted energy, Ni's fitted energy, grey Sn and O₂'s fitted energy.", "Our list of phases has no other structure of this formula, so none was compared.", "Its gap is called direct or indirect in the zone of the magnetic cell, which is twice as large as the crystal's primitive cell and folds its bands.", "In our tests on ten oxides and oxychlorides of divalent Cu, the gap in r²SCAN with a U missed measured ones by 0.4 eV on average, and was from 1.0 too narrow to 0.4 too wide.", "r²SCAN+U can choose the wrong magnetic order, or give one to a crystal that really has none.", "Where Cu is beyond divalent, the gap and the moments can be false: r²SCAN with a U gave both to LaCuO₃, whose films are paramagnetic metals (Wang et al., arXiv:2504.07369, 2025)."], "caution": "Some of these results are doubtful; see the notes after them.", "values": {"formation_energy_eV_per_atom": -1.341, "energy_above_hull_meV_per_atom": 87, "band_gap_eV": 0.68, "gap_is_direct": true, "least_direct_gap_eV": 0.68, "density_g_per_cm3": 6.45, "volume_Å3_per_atom": 11.22, "magnetic_order": "antiferromagnetic", "kind_of_order_is_decided_in_this_method": true, "net_moment_μB_per_formula_unit": 0.0, "formation_energy_with_spin_orbit_eV_per_atom": -1.338, "band_gap_with_spin_orbit_eV": 0.68, "dimensions_of_bonding": 3, "is_polar": false, "nearest_neighbours_Å": {"Cu–O": 1.97, "Sn–O": 2.04, "Ni–O": 2.07}, "neighbours": {"Cu": "4 O (2 at 1.97 and 2 at 2.02 Å) [CuO₄ tetrahedron, angles 104 to 129°]", "Ni": "6 O (4 at 2.07 and 2 at 2.09 Å) [NiO₆ octahedron, angles 85 to 95°]", "Sn": "6 O (2 at 2.04 and 4 at 2.09 Å) [SnO₆ octahedron, angles 82 to 98°]", "O1": "1 Cu at 1.97 Å, 1 Sn at 2.04 Å and 2 Ni at 2.07 Å", "O2": "1 Cu at 2.02 Å, 1 Ni at 2.09 Å and 2 Sn at 2.09 Å"}, "shortest_distances_of_other_pairs_Å": {"Ni–Sn": 2.99, "Ni–Ni": 3.06, "Sn–Sn": 3.17, "Cu–Sn": 3.29, "Cu–Cu": 3.51, "Cu–Ni": 3.54}, "lowest_mixture_of_other_formulas": [{"formula": "SnO2", "space_group": "P4_2/mnm", "share_of_atoms": 0.429, "formation_energy_eV_per_atom": -1.968, "structure_is_from": "the Materials Project"}, {"formula": "CuO", "space_group": "C2/c", "share_of_atoms": 0.286, "formation_energy_eV_per_atom": -0.813, "structure_is_from": "the Materials Project"}, {"formula": "NiO", "space_group": "Fm-3m", "share_of_atoms": 0.286, "formation_energy_eV_per_atom": -1.234, "structure_is_from": "the Materials Project"}], "energy_above_that_mixture_meV_per_atom": 87}, "structure": {"cell": {"a": 6.118, "b": 6.34, "c": 8.102}, "sites": [["Cu", "4e", 0, 0.25, 0.6439], ["Ni", "4c", 0.25, 0.25, 0.25], ["Sn", "4a", 0, 0, 0], ["O", "8h", 0, 0.0294, 0.2508], ["O", "8i", 0.2237, 0.25, -0.0066]], "relaxed_in": "r²SCAN+U (U = 3 eV on Cu and 2.4 eV on Ni)", "before_relaxation": {"source": "a calculated one from the Alexandria database", "space_group": "Imma", "cell": {"a": 6.031, "b": 6.262, "c": 8.686}, "sites": [["Cu", "4e", 0, 0.25, 0.6405], ["Ni", "4c", 0.25, 0.25, 0.25], ["Sn", "4a", 0, 0, 0], ["O", "8h", 0, 0.0209, 0.2386], ["O", "8i", 0.2352, 0.25, 0.0072]]}}, "notes_on_the_results": {"notes": ["Through its 4 O, Cu shares corners with 6 Ni and 6 Sn. Through its 6 O, Ni shares edges with 2 Ni and 4 Sn, and corners with 6 Cu. Through its 6 O, Sn shares edges with 4 Ni and 2 Sn, and corners with 6 Cu.", "Occupations of the d shells' natural orbitals, out of 1 for each spin, with U = 3 eV on Cu and 2.4 eV on Ni: Cu, majority 1.00 × 2, 0.99 × 3 and minority 1.00 × 2, 0.99 × 2, 0.28; Ni, majority 1.00 × 4, 0.99 and minority 1.00, 0.99 × 2, 0.16, 0.15.", "The electrons with a U may settle in several states, and this is the lowest that a search found in this cell."]}, "run_times": {"relaxation_and_ground_state": ["The learned potential PET-OMat, first guess at the structure, which DFT may not use (14 atoms): 12 s on 4 vCPUs (AMD EPYC).", "r²SCAN+U single point, 11 runs: from 11 s (14 atoms, 5×5×5 k-mesh, light settings) to 65 s (14 atoms, 5×5×5 k-mesh, spin-polarised, light settings) on 4 vCPUs (AMD EPYC), summing to 6.0 min.", "r²SCAN+U single point, 12 runs (spin-polarised): from 20 s (28 atoms, 64 k-points, light settings) to 44 s (28 atoms, 144 k-points) on 16 vCPUs (AMD EPYC), summing to 5.5 min.", "r²SCAN+U search for the lowest filling of the orbitals, 2 runs (spin-polarised, light settings): 44 s (28 atoms, 8 k-points) and 3.4 min (14 atoms, 16 k-points) on 4 vCPUs (AMD EPYC).", "r²SCAN+U relaxation, 4 runs (spin-polarised): from 27 s (14 atoms, 5×5×5 k-mesh, 7 steps) to 49 s (28 atoms, 72 k-points, 7 steps) on 16 vCPUs (AMD EPYC), summing to 2.5 min.", "r²SCAN+U single point with band energies, 3 runs (28 atoms, spin-polarised): from 18 s (36 k-points, bands at 14 k-points) to 29 s (144 k-points, bands at 95 k-points) on 16 vCPUs (AMD EPYC), summing to 74 s.", "r²SCAN+U+SOC single point with band energies (28 atoms, 36 k-points, bands at 14 k-points): 64 s on 16 vCPUs (AMD EPYC).", "Together these used 3.4 vCPU-hours."]}}